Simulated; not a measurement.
{"formula": "RbAuUSe3", "space_group": "Cmcm", "property": "surface energy and band edges", "of": {"face": "(0 1 1)", "termination": "Au, with Se at 0.97 Å beneath it as cut"}, "method": {"name": "r²SCAN+rVV10 on a slab", "program": "dft", "known_error": "Magnets with a gap are untested, and on ten faces of other crystals ionisation energies were on average 0.8 eV too low in r²SCAN and 0.4 eV off in HSE06, and up to 1.7 and 1.1 too low."}, "notes": ["The slab was started in the crystal's magnetic order, and no other was tried at the face.", "Its f electrons can settle in other orbitals than the crystal's, which isn't checked directly. In our tests that moved a metal's surface energy by about 0.1 J/m², and made an oxide's far too high.", "The band edges given are the crystal's own.", "The surface stress is rough: in our test on one face of a metal, it went from 0.8 to 1.9 N/m with the mesh and the thickness.", "The moments are sizes, for each element's outermost atoms, however deep those lie. Each is within a sphere whose radius is about 0.4 of its atom's shortest bond, so a change in that bond at the face changes the value by that alone.", "The cut isn't flat, but goes round some atoms.", "The cut breaks 7.8 Rb–Se (3.55 to 3.63 Å), 2.6 Au–Se (2.56 Å) and 2.6 U–Se (2.86 Å) bonds per nm², for the two new faces together.", "The slab's atoms weren't shaken in DFT, so any distortion that orders the orbitals at the face may have been missed. In our tests with a U on six faces whose ions have a choice of orbitals, shaking lowered two surface energies, by 12 and 23%.", "The slab is bare and stoichiometric. A learned potential (PET-OMat) chose its cut and starting positions, from which r²SCAN+rVV10 relaxed it, with its middle held. A reconstruction may have been missed.", "The remaining notes are on the crystal's structure and ground state.", "A partly filled 5f shell has several states in r²SCAN, and a calculation can end in one that is up to 0.1 eV per atom above the lowest, with another gap and another ranking of the magnetic orders.", "The ground state's moments on uranium are the spins alone, without the orbital moments that spin–orbit coupling brings. The real moments on uranium, and their order, may be quite different, or they may vanish.", "r²SCAN puts the filled 5f levels of uranium too high and the empty ones too low, so the real gap may be much wider than r²SCAN's.", "r²SCAN+rVV10 can choose the wrong magnetic order, or give one to a crystal that really has none."], "caution": "Some of these results are doubtful; see the notes after them.", "structure": {"cell": {"a": 4.171, "b": 15.013, "c": 10.738}, "sites": [["Rb", "4c", 0, 0.2517, 0.25], ["Au", "4c", 0, 0.5442, 0.25], ["U", "4a", 0, 0, 0], ["Se", "4c", 0, 0.9336, 0.25], ["Se", "8f", 0, 0.3707, 0.5438]], "relaxed_in": "r²SCAN+rVV10", "starting_structure": "a calculated one from the Materials Project", "slab": {"atoms": 60, "thickness_A": 21.8, "surface_cell": {"a": 4.17, "b": 18.46, "gamma": 90.0}}}, "values": {"surface_energy_J_per_m2": 0.59, "ionisation_energy_eV": 4.85, "electron_affinity_eV": 4.35, "work_function_eV": 4.65, "gap_at_face_eV": 0.0, "tensile_surface_stress_averaged_over_directions_N_per_m": 0.2, "outer_atoms_move_out_from_slab_middle_A": {"Au": -0.46}, "moment_within_spheres_of_topmost_atoms_μB": {"U": 2.04}, "their_moment_within_spheres_in_the_crystal_μB": {"U": 2.04}}, "ground_state": {"method": "r²SCAN+rVV10", "program": "dft", "energy_above_hull_meV_per_atom": 0, "magnetic_order": "ferromagnetic", "kind_of_order_is_decided_in_this_method": false}, "notes_on_the_results": {"notes": ["Those differ slightly, which adds to the error of any difference between the runs, and can by itself fail a check.", "The slab has no gap. That may be because its faces have states of their own, but also because its d or f electrons have filled other orbitals than in the crystal, so all its values are doubtful.", "A calculation of the band edges in HSE06 failed.", "Spin–orbit coupling is left out, which can narrow the gap, and move a band edge by up to about 1 eV if that has Au or U character.", "The remaining notes are on the crystal's structure and ground state.", "The magnetic order is undecided, since the lowest states are too close to rank with confidence.", "The magnetic order is in doubt, since the runs that ranked the orders may have filled the orbitals differently."]}, "run_times": {"this_property": ["The learned potential PET-OMat, first guess at the structure, which DFT may not use (12 atoms): 9 s on 4 vCPUs (AMD EPYC).", "The learned potential PET-OMat, screening and relaxations of candidate slabs, 3 runs (at most 96 atoms): from 82 s (1 face) to 4.1 min (15 faces) on 16 vCPUs (Intel Xeon), summing to 7.3 min.", "r²SCAN+rVV10 relaxation in a fixed cell, 4 runs (9 k-points, spin-polarised, cell with vacuum): from 2.5 min (48 atoms, 6 steps) to 9.3 min (72 atoms, 5 steps) on 16 vCPUs, summing to 20 min.", "r²SCAN+rVV10 single point, 9 runs (spin-polarised): from 25 s (12 atoms, 99 k-points) to 4.6 min (72 atoms, 12 k-points, cell with vacuum) on 16 vCPUs, summing to 20 min.", "r²SCAN+rVV10 single point with band energies, 3 runs (spin-polarised): from 14 s (12 atoms, 81 k-points, bands at 1 k-point) to 6.2 min (72 atoms, 12 k-points, bands at 14 k-points, cell with vacuum) on 16 vCPUs (AMD EPYC), summing to 11 min.", "r²SCAN+rVV10 single point with band energies (12 atoms, 24 k-points, bands at 1 k-point, spin-polarised): 67 s on 4 vCPUs (Intel Xeon).", "HSE06 single point with band energies, 2 runs (12 atoms, 24 k-points, bands at 2 k-points, spin-polarised): 6.9 to 10 min each on 16 vCPUs (AMD EPYC).", "PBEsol+U single point, 2 runs (12 atoms, 10 k-points, spin-polarised): 14 to 54 s each on 4 vCPUs (AMD EPYC).", "PBEsol+U search for the lowest filling of the orbitals (12 atoms, 10 k-points, spin-polarised, light settings): 1.8 min on 4 vCPUs (AMD EPYC).", "HSE06 single point, with its SCF unconverged, 6 runs (spin-polarised, cell with vacuum): from 20 min (36 atoms, 10 k-points) to 52 min (48 atoms, 4 k-points) on 32 vCPUs (Intel Xeon), summing to 3.5 h.", "r²SCAN+rVV10 relaxation in a fixed cell, 2 runs (36 atoms, spin-polarised, cell with vacuum): 32 min (18 k-points, 4 steps) and 63 min (12 k-points, 8 steps) on 16 vCPUs (AMD EPYC).", "r²SCAN+rVV10 relaxation in a fixed cell (60 atoms, 18 k-points, spin-polarised, cell with vacuum, 5 steps): 2.2 h on 32 vCPUs (Intel Xeon).", "r²SCAN+rVV10 single point, with its SCF unconverged (36 atoms, 39 k-points, spin-polarised, cell with vacuum): 43 min on 16 vCPUs (AMD EPYC).", "r²SCAN+rVV10 single point, with its SCF unconverged (60 atoms, 39 k-points, spin-polarised, cell with vacuum): 40 min on 32 vCPUs (Intel Xeon).", "r²SCAN+rVV10 single point, 2 runs (39 k-points, spin-polarised, cell with vacuum): 61 min (60 atoms) and 68 min (36 atoms) on 32 vCPUs (Intel Xeon).", "r²SCAN+rVV10 single point, out of memory (60 atoms, 39 k-points, spin-polarised, cell with vacuum): 2 s on 32 vCPUs (Intel Xeon).", "Together these used 331 vCPU-hours.", "These runs were for 3 cuts of its faces together."]}}